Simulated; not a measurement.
{"formula": "Fe5O3F7", "space_group": "C2", "property": "electric field gradients and quadrupole couplings", "method": {"name": "r²SCAN+U (U = 2.5 eV on Fe)", "program": "dft", "known_error": "In our tests on 74 crystals, none a known magnet or with a U, 83 quadrupole couplings lay typically 10% from the measured ones, but small ones can be far off, and in four salts with nearly degenerate d orbitals Fe's Mössbauer splittings were mostly 1.6 to 3 times too large."}, "notes": ["The gradients are for atoms at rest. Vzz is the tensor's principal value of largest size. A coupling is the size of eQVzz/h, for the isotope's tabulated quadrupole moment Q (Stone, IAEA, INDC(NDS)-0833, 2021). A site's number counts its element's sites in the structure's order.", "The gradients are those of the magnetic state, whose order, uneven filling of the orbitals or slight distortion can give a site a gradient or an asymmetry that the structure's symmetry forbids. Where it makes a site's atoms differ, the largest is given. An NQR line leaves out the hyperfine field of that order, which would split it.", "The remaining notes are on the crystal's structure and ground state.", "In our tests on five chlorides and bromides, the gap in r²SCAN with a U was up to 1.5 eV too narrow. We have tested no fluoride, whose gap may be several eV too narrow.", "r²SCAN+U can choose the wrong magnetic order, or give one to a crystal that really has none."], "caution": "Some of these results are doubtful; see the notes after them.", "structure": {"cell": {"a": 6.592, "b": 6.731, "c": 15.509, "beta": 90.25}, "sites": [["Fe", "2a", 0, 0, 0], ["Fe", "2b", 0, 0.526, 0.5], ["Fe", "4c", 0.0014, 0.0028, 0.8005], ["Fe", "4c", 0.0011, 0.976, 0.394], ["Fe", "4c", 0.0358, 0.5087, 0.6937], ["Fe", "4c", 0.0366, 0.4998, 0.1014], ["O", "4c", 0.0061, 0.6874, 0.5999], ["O", "4c", 0.173, 0.0008, 0.9007], ["O", "4c", 0.1889, 1.0003, 0.2901], ["F", "2a", 0, 0.2955, 0], ["F", "2a", 0, 0.7048, 0], ["F", "4c", 0.0048, 0.3015, 0.7941], ["F", "4c", 0.0045, 0.7014, 0.7955], ["F", "4c", 0.0073, 0.2972, 0.5993], ["F", "4c", 0.203, 0.9912, 0.501], ["F", "4c", 0.2148, 0.001, 0.0991], ["F", "4c", 0.2204, 0.9984, 0.71]], "relaxed_in": "r²SCAN+U (U = 2.5 eV on Fe)", "starting_structure": "a calculated one from the Materials Project"}, "values": {"sites": {"Fe1": {"Vzz_1e21_V_per_m2": -14.3, "asymmetry": 0.55}, "Fe2": {"Vzz_1e21_V_per_m2": -6.88, "asymmetry": 0.46}, "Fe3": {"Vzz_1e21_V_per_m2": -15.8, "asymmetry": 0.24}, "Fe4": {"Vzz_1e21_V_per_m2": 16.2, "asymmetry": 0.48}, "Fe5": {"Vzz_1e21_V_per_m2": 8.74, "asymmetry": 0.98}, "Fe6": {"Vzz_1e21_V_per_m2": 14.5, "asymmetry": 0.2}, "O1": {"Vzz_1e21_V_per_m2": -4.94, "asymmetry": 0.21, "Vzz_axis": "at 89° to its shortest bond (to Fe)", "isotope": "17O", "quadrupole_coupling_size_MHz": 3.06, "highest_NQR_line_MHz": 0.91}, "O2": {"Vzz_1e21_V_per_m2": -4.36, "asymmetry": 0.18, "Vzz_axis": "along b", "isotope": "17O", "quadrupole_coupling_size_MHz": 2.7, "highest_NQR_line_MHz": 0.804}, "O3": {"Vzz_1e21_V_per_m2": -4.37, "asymmetry": 0.59, "Vzz_axis": "at 89° to its shortest bond (to Fe)", "isotope": "17O", "quadrupole_coupling_size_MHz": 2.71, "highest_NQR_line_MHz": 0.766}, "F1": {"Vzz_1e21_V_per_m2": -7.03, "asymmetry": 0.87}, "F2": {"Vzz_1e21_V_per_m2": -7.03, "asymmetry": 0.9}, "F3": {"Vzz_1e21_V_per_m2": -8.25, "asymmetry": 0.67}, "F4": {"Vzz_1e21_V_per_m2": -8.3, "asymmetry": 0.65}, "F5": {"Vzz_1e21_V_per_m2": -7.79, "asymmetry": 0.45}, "F6": {"Vzz_1e21_V_per_m2": -6.84, "asymmetry": 0.85}, "F7": {"Vzz_1e21_V_per_m2": -7.07, "asymmetry": 0.33}, "F8": {"Vzz_1e21_V_per_m2": 7.3, "asymmetry": 0.97}}}, "ground_state": {"method": "r²SCAN+U", "program": "dft", "energy_above_hull_meV_per_atom": 43, "magnetic_order": "ferrimagnetic"}, "notes_on_the_results": {"notes": ["By Löwdin's projections, O1's p orbital along the axis of Vzz holds 1.81 electrons, and the two across it 1.70 each on average; O2's p orbital along the axis of Vzz holds 1.81 electrons, and the two across it 1.71 each on average; O3's p orbital along the axis of Vzz holds 1.79 electrons, and the two across it 1.69 each on average. These counts move charge from anions to cations, so they compare only between sites with like neighbours, and to about 0.03 electron. In our tests an imbalance of under 0.2 electron followed the gradient poorly.", "Where the asymmetry is near 1, Vzz's sign and axis say little.", "The remaining notes are on the crystal's structure and ground state.", "The electrons with a U may settle in several states, and this is the lowest that a search found in this cell."]}, "run_times": {"this_property": ["r²SCAN+U single point with electric field gradients (30 atoms, 120 k-points, spin-polarised): 79 s on 16 vCPUs (AMD EPYC).", "r²SCAN+U single point (30 atoms, 120 k-points, spin-polarised): 91 s on 16 vCPUs (AMD EPYC).", "Together these used 45 vCPU-minutes."]}}